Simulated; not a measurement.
{"formula": "Pd8Ga2Bi", "space_group": "C2/m", "property": "orbital make-up of the electronic states", "method": {"name": "r²SCAN, with Löwdin's projections of the states", "program": "our DFT code", "known_error": "In our tests on 61 crystals, our DFT code and VASP agreed within 0.05 eV on a centre and 1 point on a share nine times in ten, but another choice of orbitals often changes a share by 10 to 60% of itself, and typically moves a centre by 0.1 eV, or by 0.3 for an early metal's d and 0.7 for a metal's p."}, "notes": ["Our DFT code projects the states on free atoms' orbitals, made orthogonal by Löwdin's method, and our own script averages over energy, so counts and shares are approximate.", "A shell's centre is the mean energy of the middle 80% of its filled states, over all its element's atoms, and its marks are the means around their 10% and 90% points. Its count includes its share of the bonds, so a formally empty shell has one too.", "Energies are from the Fermi level, and states are counted down to −12 eV, or −17 for Ga 4s, Ga 4p, Bi 6s and Bi 6p. A shell may have gaps between its marks, so its centre is a mean and needn't be a level. Weight in a distant band can pull a mark far out, and the centre too.", "Densities of states are of both spins, and are converged to about 5%, except beside narrow peaks and in dips. Those at the Fermi level are averaged over about 0.1 eV, so beside a steep edge they take in its tail.", "The rest of the states lies in shells that aren't named, such as most elements' outer s, or in no orbital, as between the atoms. Most metals' empty p shells aren't projected on, so their neighbours' counts and shares take in part of that weight.", "These states are calculated without spin–orbit coupling, which would split Bi 6p."], "values": {"filled_shells": {"Pd 4d": {"electrons_per_atom": 9.3, "centre_eV": -2.81, "lower_mark_eV": -4.7, "upper_mark_eV": -1.1}, "Ga 4s": {"electrons_per_atom": 1.1, "centre_eV": -7.21, "lower_mark_eV": -8.6, "upper_mark_eV": -2.0}, "Ga 4p": {"electrons_per_atom": 2.0, "centre_eV": -3.87, "lower_mark_eV": -5.8, "upper_mark_eV": -0.9}, "Bi 6s": {"electrons_per_atom": 1.7, "centre_eV": -11.45, "lower_mark_eV": -12.3, "upper_mark_eV": -3.9}, "Bi 6p": {"electrons_per_atom": 3.0, "centre_eV": -4.08, "lower_mark_eV": -5.7, "upper_mark_eV": -0.8}}, "states_at_the_fermi_level_per_eV_per_atom": 0.42, "mean_states_per_eV_per_atom_in_ranges_from_the_fermi_level": {"−1.5 to 0 eV": 0.91, "−0.3 to 0 eV": 0.35, "0 to 0.3 eV": 0.43, "0 to 1.5 eV": 0.33}, "shares_at_the_fermi_level_percent": {"Pd 4d": 55, "Ga 4p": 16, "Bi 6p": 10, "Ga 4s": 4, "Bi 6s": 2, "the rest": 14}, "states_at_the_fermi_level_per_eV_per_atom_of_its_element": {"Pd 4d": 0.31, "Ga 4s": 0.08, "Ga 4p": 0.37, "Bi 6s": 0.093, "Bi 6p": 0.45}}, "structure": {"cell": {"a": 14.389, "b": 3.993, "c": 6.454, "beta": 109.81}, "sites": [["Pd", "4i", 0.0992, 0, 0.4805], ["Pd", "4i", 0.178, 0, 0.9377], ["Pd", "4i", 0.3221, 0, 0.7292], ["Pd", "4i", 0.4647, 0, 0.2679], ["Ga", "4i", 0.2974, 0, 0.3225], ["Bi", "2a", 0, 0, 0]], "relaxed_in": "r²SCAN", "starting_structure": "a calculated one from the Alexandria database"}, "ground_state": {"method": "r²SCAN", "program": "our DFT code", "energy_above_hull_meV_per_atom": 20, "magnetic_order": "none"}, "notes_on_the_results": {"notes": ["Within 1.5 eV of the Fermi level the density of states, per eV and atom and averaged over about 0.1 eV, is highest (1.68) at −1.30 eV. Within 1.5 eV of the Fermi level it is lowest (0.27) at the upper end of that range."]}, "run_times": {"this_property": ["Our DFT code, r²SCAN single point with density of states (11 atoms, 486 k-points, 3,179-point k-mesh for the density of states): 95 s on 16 vCPUs (AMD EPYC)."]}}